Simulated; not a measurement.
{"formula": "Mg2IrAg", "space_group": "P4/mmm", "property": "electric field gradients and quadrupole couplings", "method": {"name": "r²SCAN", "program": "dft", "known_error": "These runs use's own PAW data, which differ from the ground state's."}, "notes": ["The gradients are for atoms at rest. Vzz is the tensor's principal value of largest size. A coupling is the size of eQVzz/h, for the isotope's tabulated quadrupole moment Q (Stone, IAEA, INDC(NDS)-0833, 2021).", "Spin–orbit coupling is left out, which can move the gradients at and beside Ir. In our tests it moved some heavy elements' by next to nothing, and Bi's in Bi₂Se₃ by over half."], "caution": "Some of these results are doubtful; see the notes after them.", "values": {"sites": {"Mg": {"Vzz_1e21_V_per_m2": 0.5, "asymmetry": 0.0, "isotope": "25Mg", "quadrupole_coupling_size_MHz": 2.41, "highest_NQR_line_MHz": 0.724}, "Ir": {"Vzz_1e21_V_per_m2": 15.8, "asymmetry": 0.0, "Vzz_axis": "along c", "isotope": "191Ir", "quadrupole_coupling_size_MHz": 311, "highest_NQR_line_MHz": 155}, "Ag": {"Vzz_1e21_V_per_m2": -3.7, "asymmetry": 0.0}}}, "structure": {"cell": {"a": 3.166, "c": 6.499}, "sites": [["Mg", "2g", 0, 0, 0.2245], ["Ir", "1c", 0.5, 0.5, 0], ["Ag", "1d", 0.5, 0.5, 0.5]], "relaxed_in": "r²SCAN", "starting_structure": "a calculated one from the Open Quantum Materials Database"}, "ground_state": {"method": "r²SCAN", "program": "dft", "energy_above_hull_meV_per_atom": 0, "magnetic_order": "none"}, "notes_on_the_results": {"notes": ["By Löwdin's projections in the DFT code, Ir's d orbitals hold 8.69 electrons, and dxy + dx²−y² − (dxz + dyz)/2 − dz² is −0.10, with z along the axis of Vzz. These counts move charge from anions to cations, so they compare only between sites with like neighbours, and to about 0.03 electron. A positive imbalance makes Vzz more positive, but uneven p orbitals, which aren't counted, often outweigh it.", "The gradient at Ir is less sure than the known error says.", "At Mg and Ag, a coarser mesh of k-points may change the gradient by up to a quarter, or by 0.04 × 10²¹ V/m² where it is small.", "The remaining notes are on the crystal's structure and ground state.", "Learned potentials relaxed some other structures of this formula and put them higher, and DFT didn't calculate them, so one may still be lower."]}, "run_times": {"this_property": ["r²SCAN single point with electric field gradients (4 atoms, 15,000 k-points): 71 s on 4 vCPUs (Intel Xeon).", "r²SCAN single point with electric field gradients on a coarser k-mesh as a check (4 atoms, 5,832 k-points): 63 s on 4 vCPUs (Intel Xeon).", "r²SCAN single point (4 atoms, 3,150 k-points): 14 s on 4 vCPUs (AMD EPYC).", "Together these used 9.9 vCPU-minutes."]}}